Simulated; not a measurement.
{"formula": "Tl3(CO3)F", "space_group": "P6_3/m", "property": "large polarons", "method": {"name": "r²SCAN, by Fröhlich's model and Feynman's solution of it, from the band masses, the Born charges and the vibrations at Γ", "program": "dft", "known_error": "In our tests on six simple semiconductors and halides, the electrons' coupling lay within 20% of the value that follows from measurements in five (listed by Devreese, arXiv:cond-mat/0004497) and was half of it in CuCl (whose measured phonon we took from memory), and holes, edges of d or f bands and compounds of Pb, Bi or Po weren't tested."}, "notes": ["Spin–orbit coupling is left out. Where an edge is made of the levels of Tl, other than s levels, it can change that carrier's mass severalfold, and the other values change with the mass.", "Masses are in electron masses, at the polar phonons' energy from each band edge, and α is the Fröhlich coupling. The model leaves out short-range forces, which can trap a carrier whatever its α.", "Here k is in the reciprocal vectors of the cell that is given.", "The remaining notes are on the crystal's structure and ground state.", "The gap in r²SCAN is typically 20 to 30% too narrow, by our tests.", "With spin–orbit coupling a gap in r²SCAN is usually too narrow, so it needn't be nearer the real one than the gap without."], "caution": "Some of these results are doubtful; see the notes after them.", "structure": {"cell": {"a": 7.516, "c": 6.011}, "sites": [["Tl", "6h", 0.3367, 0.0848, 0.25], ["C", "2c", "1/3", "2/3", 0.25], ["O", "6h", 0.1732, 0.6879, 0.25], ["F", "2b", 0, 0, 0]], "relaxed_in": "r²SCAN", "starting_structure": "a calculated one from the Materials Project"}, "values": {"electron_frohlich_coupling": null, "electron_polaron_binding_meV": null, "electron_polaron_mass_m_e": null, "hole_frohlich_coupling": null, "hole_polaron_binding_meV": null, "hole_polaron_mass_m_e": null, "mean_longitudinal_polar_phonon_meV": null}, "ground_state": {"method": "r²SCAN", "program": "dft", "energy_above_hull_meV_per_atom": 6, "magnetic_order": "none"}, "notes_on_the_results": {"notes": ["A vibration at Γ is imaginary, at 51i cm⁻¹, so the crystal would distort. That vibration's kinetic energy is 81% O and 12% F.", "ε∞ is 4.21. What follows is for the undistorted crystal, and leaves out any vibration that stays imaginary with the long wave's own field. By the others, 1/ε∞ − 1/ε₀, as a mean over directions, is 0.194. The longitudinal polar modes that screen most lie between 18 and 30 meV. Of all this, only ε∞ counts as a value.", "Electrons, at a point near k = (0, 0, 0.08): the conductivity mass is 0.90, and α uses ⟨√m⟩² = 1.0. Summed over the polar modes, α is 4.60, and with a mean phonon of 28 meV the length √(ħ/2mω) is 11.5 Å. The polaron is bound by 138 meV, and its mass is 4.3. With the band's anisotropy, the coupling is taken to add to the polaron's mass as α = 5.36 would in a round band. By direction and band, the masses run from about 0.62 to 3.7 or more, so one mass stands for them only roughly. None of these numbers for the electrons counts as a value, since the crystal would distort.", "Holes, at a point near k = (0.5, 0, 0.39): the conductivity mass is 2.6, and α uses ⟨√m⟩² = 2.8. Summed over the polar modes, α is 7.50, and with a mean phonon of 28 meV the length √(ħ/2mω) is 6.9 Å. The polaron is bound by 253 meV, and its mass is 87. By direction and band, the masses run from about 1.4 to 6.3 or more, so one mass stands for them only roughly. The polaron's binding and mass are unsure, since so strongly coupled a carrier may well trap itself and hop, which a large polaron's model doesn't describe. None of these numbers for the holes counts as a value, since the crystal would distort, and since in r²SCAN another valley at a point near k = (0.5, 0, 0.4), or a flat stretch of the band, lies within 0.05 eV of their edge, and the model leaves that out.", "The remaining notes are on the crystal's structure and ground state.", "The crystal's relaxation began in space group P2_1/m with 16 atoms in the primitive cell, and ended within 0.03 Å of the higher symmetry of space group P6_3/m."]}, "run_times": {"this_property": ["r²SCAN DFPT Γ-point phonons, permittivity and Born charges with their ground state (16 atoms, 36 k-points, further k-points of its own for the field's response): 56 s on 16 vCPUs (AMD EPYC).", "r²SCAN single point with band energies, 2 runs (16 atoms, 36 k-points): 11 s (bands at 197 k-points) and 11 s (bands at 196 k-points) on 16 vCPUs (AMD EPYC).", "r²SCAN single point with band energies, 2 runs (16 atoms, 36 k-points): 7 s (bands at 1 k-point) and 32 s (bands at 30 k-points) on 4 vCPUs (Intel Xeon).", "Together these used 23 vCPU-minutes."]}}